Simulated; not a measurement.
{"material": "amorphous Ho₀.₇Al₀.₃O₁.₅ on GaN", "family": "amorphous insulators on GaN and silicon carbide", "design": {"channel": "GaN", "host": "Ho", "guest": "Al", "share": 0.3, "nitrogen": 0}, "what": "one cell of amorphous Ho₀.₇Al₀.₃O₁.₅", "formula": "Al12Ho28O60", "method": "Quenched from the melt with the learned potential PET-MAD, which also gave the vibrations, and relaxed with its cell in r²SCAN (our DFT code). The gap with vibrations is from one snapshot, so its difference from the gap at rest is noisy. A gap is at Γ. It passes over one filled level for every 20 anions, and up to as many empty ones that are spread over fewer than ten atoms. The optical permittivity is from r²SCAN in VASP.", "check_against_measurements": {"summary": "Barriers for holes were compared with 18 photoemission values from three groups, mostly of simple oxides on GaN. A change of insulator within one group's values was 0.63 eV off, against 1.03 eV for predicting no change, but among the metal oxides alone it was hardly better than predicting no change. Barriers for electrons failed the same check (1.6 eV off, no better than no change), and oxynitrides, the interface's own dipole and the other properties are unchecked.", "properties": {"barrier for holes": {"bar": "missed, with an error in a change of 0.63 eV, where 0.5 was allowed and predicting no change gives 1.03", "least_change_taken_as_resolved": "0.65 eV"}}, "failed": {"barrier for electrons": "an error in a change of 1.63 eV, against a bar of 0.50 and 1.60 for predicting no change"}}, "known_limit": "Against 12 measured cases on GaN and SiC, ten of this method's conduction edges were within about 0.8 eV, as often high as low. MgO's was about 3 eV too low, and that of an oxide of Al and Ti 1.5 eV too high. So a change in the barrier for electrons between insulators was no better than predicting none. Where our DFT code holds a lanthanide's 4f shell in the core, it uses pslibrary's PAW files with an added f projector. That projector was set by agreement with VASP, so a repeat in VASP isn't wholly independent.", "caveats": ["The learned potential treated Ho as Y. DFT has Ho with its 4f shell in the core, so the edges leave out any 4f levels.", "By our own rule, a cell is partly crystallised if its cations' strongest Bragg peak is over half a perfect crystal's. Glassy ones have 0.15 to 0.4 of it, and some lie between.", "The hybrid's gaps of these glasses can miss those of real films by about 2 eV either way. Silica's is 9.9 eV against a measured 8.9 (Afanas'ev and Stesmans, 2000), and MgO's barriers on GaN are 2.3 eV for holes and 0.1 for electrons, against a measured 1.2 and 2.8 (Supardan and colleagues, 2019)."], "quench_ps": 13.8, "partly_crystallised": false, "density_g_cm3": 7.225, "optical_permittivity_zz": 3.525, "gap_ev": {"r2scan": 3.917, "hse06": 4.927, "dielectric_dependent_pbe0": 5.97, "dielectric_dependent_pbe0_with_vibrations": 5.699}, "cations": {"Al": {"anions_around": 4.333, "median_bond_angstrom": 1.792}, "Ho": {"anions_around": 6.321, "median_bond_angstrom": 2.271}}, "largest_force_left_ev_angstrom": 0.051, "structure_from_learned_potential": {"lattice_angstrom": [[11.13, 0.0, 0.0], [0.0, 11.13, 0.0], [0.0, 0.0, 11.13]], "sites_fractional": [["Al", 0.0128, 0.4924, 0.1349], ["O", 0.8159, 0.3243, 0.9979], ["O", 0.1034, 0.3611, 0.0729], ["Ho", 0.6438, 0.2605, 0.9259], ["Al", 0.2239, 0.2867, 0.5525], ["Ho", 0.1433, 0.2628, 0.2499], ["Ho", 0.5264, 0.9842, 0.9791], ["Ho", 0.3524, 0.774, 0.7841], ["O", 0.0605, 0.597, 0.2539], ["O", 0.2146, 0.1793, 0.4279], ["O", 0.3584, 0.3753, 0.5685], ["Ho", 0.0577, 0.0454, 0.7086], ["O", 0.7682, 0.5391, 0.357], ["Ho", 0.8169, 0.9902, 0.8787], ["O", 0.6987, 0.1198, 0.5886], ["Ho", 0.8269, 0.5057, 0.869], ["Ho", 0.2964, 0.1876, 0.8424], ["O", 0.6498, 0.3498, 0.5424], ["Al", 0.0326, 0.7554, 0.2214], ["Ho", 0.5144, 0.431, 0.6959], ["O", 0.3995, 0.0019, 0.8122], ["O", 0.9342, 0.0533, 0.5412], ["Ho", 0.9842, 0.2499, 0.9284], ["O", 0.5494, 0.3781, 0.3003], ["Ho", 0.7692, 0.071, 0.1764], ["Al", 0.0977, 0.7015, 0.9205], ["O", 0.5691, 0.5564, 0.5325], ["O", 0.202, 0.1801, 0.6662], ["Ho", 0.8166, 0.2749, 0.654], ["Al", 0.2091, 0.4468, 0.9778], ["Al", 0.3234, 0.806, 0.0625], ["O", 0.2055, 0.6449, 0.8043], ["Ho", 0.4394, 0.8088, 0.3059], ["O", 0.7592, 0.256, 0.2686], ["Al", 0.8938, 0.2763, 0.343], ["Al", 0.3471, 0.0903, 0.4099], ["O", 0.9752, 0.6417, 0.8228], ["Ho", 0.2156, 0.7711, 0.4939], ["O", 0.9744, 0.3898, 0.2635], ["O", 0.3467, 0.4728, 0.0449], ["Ho", 0.8018, 0.7356, 0.0551], ["O", 0.2003, 0.7836, 0.1722], ["O", 0.7121, 0.9162, 0.0398], ["O", 0.9828, 0.1536, 0.309], ["O", 0.0738, 0.6437, 0.5629], ["Ho", 0.0771, 0.011, 0.4107], ["Ho", 0.4428, 0.3215, 0.1467], ["O", 0.4794, 0.2551, 0.7864], ["O", 0.6089, 0.1451, 0.0901], ["O", 0.4753, 0.6016, 0.787], ["O", 0.1148, 0.3998, 0.5323], ["O", 0.2034, 0.3711, 0.8442], ["Ho", 0.9389, 0.7593, 0.6588], ["O", 0.2113, 0.8274, 0.9428], ["O", 0.1164, 0.8973, 0.5971], ["Ho", 0.6145, 0.206, 0.4097], ["Al", 0.7167, 0.4906, 0.5021], ["O", 0.9664, 0.8921, 0.8077], ["O", 0.5829, 0.4144, 0.0382], ["O", 0.8741, 0.3509, 0.4797], ["O", 0.8608, 0.7549, 0.2501], ["O", 0.3365, 0.6516, 0.3769], ["O", 0.4497, 0.7973, 0.951], ["O", 0.3032, 0.9398, 0.394], ["O", 0.291, 0.401, 0.2752], ["O", 0.9552, 0.3836, 0.7744], ["Ho", 0.5239, 0.0876, 0.6877], ["O", 0.1247, 0.1021, 0.8958], ["Al", 0.3318, 0.0749, 0.1555], ["Al", 0.727, 0.6844, 0.2999], ["O", 0.7273, 0.0297, 0.3691], ["Ho", 0.0879, 0.9667, 0.0308], ["O", 0.8782, 0.5392, 0.0709], ["Ho", 0.1066, 0.4982, 0.7137], ["O", 0.7633, 0.8653, 0.5998], ["O", 0.1247, 0.5752, 0.0245], ["O", 0.6444, 0.0714, 0.8441], ["Ho", 0.4231, 0.474, 0.4158], ["O", 0.396, 0.934, 0.1359], ["O", 0.8941, 0.1447, 0.7853], ["Ho", 0.6021, 0.7392, 0.5823], ["O", 0.462, 0.121, 0.5063], ["O", 0.4127, 0.6941, 0.1452], ["O", 0.6964, 0.3856, 0.7766], ["O", 0.7045, 0.6539, 0.9067], ["Ho", 0.9787, 0.5206, 0.4371], ["O", 0.3648, 0.1672, 0.0323], ["O", 0.6151, 0.7613, 0.3837], ["Al", 0.7836, 0.0043, 0.5182], ["O", 0.9986, 0.7841, 0.0542], ["O", 0.8184, 0.5864, 0.5859], ["Ho", 0.7291, 0.4336, 0.1714], ["O", 0.0643, 0.829, 0.3597], ["O", 0.4165, 0.7968, 0.5953], ["O", 0.4033, 0.1508, 0.2732], ["Ho", 0.5263, 0.6089, 0.9866], ["O", 0.6619, 0.6364, 0.1616], ["O", 0.9154, 0.0704, 0.0349], ["Ho", 0.259, 0.588, 0.1985], ["O", 0.1765, 0.0754, 0.1775]]}, "structure_after_r2scan": {"lattice_angstrom": [[11.049, -0.044, -0.068], [-0.044, 10.975, 0.054], [-0.068, 0.054, 11.186]], "sites_fractional": [["Al", 0.012, 0.4909, 0.138], ["O", 0.8175, 0.3223, 0.9932], ["O", 0.102, 0.3598, 0.0762], ["Ho", 0.6416, 0.2608, 0.9287], ["Al", 0.2257, 0.2863, 0.5535], ["Ho", 0.1434, 0.2607, 0.25], ["Ho", 0.5303, 0.9822, 0.9761], ["Ho", 0.3498, 0.7679, 0.7851], ["O", 0.0601, 0.5973, 0.2558], ["O", 0.2168, 0.1801, 0.428], ["O", 0.3613, 0.3768, 0.5677], ["Ho", 0.0583, 0.0421, 0.7102], ["O", 0.7671, 0.5431, 0.3572], ["Ho", 0.82, 0.9915, 0.8802], ["O", 0.7004, 0.1202, 0.5902], ["Ho", 0.8256, 0.5022, 0.8748], ["Ho", 0.2968, 0.1867, 0.8436], ["O", 0.6483, 0.3531, 0.5441], ["Al", 0.0319, 0.757, 0.2225], ["Ho", 0.5166, 0.435, 0.6962], ["O", 0.4016, 0.0057, 0.8129], ["O", 0.9369, 0.0519, 0.5435], ["Ho", 0.9886, 0.2494, 0.9261], ["O", 0.5528, 0.3814, 0.3018], ["Ho", 0.7708, 0.0678, 0.1764], ["Al", 0.0937, 0.7017, 0.9213], ["O", 0.5725, 0.5635, 0.5351], ["O", 0.2049, 0.1778, 0.6669], ["Ho", 0.8166, 0.2782, 0.6566], ["Al", 0.2065, 0.4478, 0.979], ["Al", 0.3224, 0.8066, 0.058], ["O", 0.2025, 0.6396, 0.8103], ["Ho", 0.4302, 0.8119, 0.2973], ["O", 0.7594, 0.2543, 0.264], ["Al", 0.8947, 0.2697, 0.3423], ["Al", 0.3499, 0.0913, 0.408], ["O", 0.9719, 0.6398, 0.8223], ["Ho", 0.217, 0.7694, 0.4949], ["O", 0.9773, 0.3869, 0.2671], ["O", 0.3453, 0.4749, 0.0467], ["Ho", 0.8012, 0.7342, 0.0536], ["O", 0.2021, 0.7879, 0.1714], ["O", 0.7132, 0.9144, 0.0369], ["O", 0.9836, 0.1462, 0.3069], ["O", 0.0771, 0.6421, 0.5645], ["Ho", 0.0792, 0.0104, 0.4175], ["Ho", 0.4416, 0.3264, 0.1496], ["O", 0.4785, 0.2592, 0.7864], ["O", 0.6114, 0.1391, 0.0882], ["O", 0.4671, 0.5979, 0.7928], ["O", 0.1138, 0.3983, 0.5373], ["O", 0.1936, 0.3665, 0.8494], ["Ho", 0.94, 0.7568, 0.6566], ["O", 0.209, 0.8283, 0.9404], ["O", 0.1164, 0.8944, 0.5982], ["Ho", 0.62, 0.2074, 0.4115], ["Al", 0.718, 0.4942, 0.5022], ["O", 0.9634, 0.8891, 0.8052], ["O", 0.5834, 0.4132, 0.0413], ["O", 0.8728, 0.3418, 0.4778], ["O", 0.8586, 0.7618, 0.2471], ["O", 0.3367, 0.6517, 0.3747], ["O", 0.4488, 0.796, 0.9489], ["O", 0.3029, 0.9394, 0.3926], ["O", 0.2938, 0.4014, 0.2773], ["O", 0.9518, 0.3836, 0.7761], ["Ho", 0.523, 0.0959, 0.689], ["O", 0.1263, 0.0981, 0.8954], ["Al", 0.3355, 0.0792, 0.1514], ["Al", 0.7243, 0.6892, 0.2966], ["O", 0.7288, 0.0331, 0.3708], ["Ho", 0.0898, 0.9672, 0.0342], ["O", 0.8758, 0.5377, 0.0745], ["Ho", 0.1015, 0.4969, 0.7152], ["O", 0.7628, 0.8608, 0.5946], ["O", 0.1215, 0.5757, 0.0279], ["O", 0.6468, 0.0736, 0.8423], ["Ho", 0.4264, 0.4745, 0.4158], ["O", 0.3972, 0.9369, 0.129], ["O", 0.8984, 0.1437, 0.7834], ["Ho", 0.5932, 0.7512, 0.5685], ["O", 0.4663, 0.1212, 0.5045], ["O", 0.4108, 0.6939, 0.1427], ["O", 0.6951, 0.3858, 0.7777], ["O", 0.7018, 0.6496, 0.9092], ["Ho", 0.98, 0.5166, 0.4399], ["O", 0.3665, 0.1772, 0.0315], ["O", 0.6081, 0.7661, 0.3751], ["Al", 0.7849, 0.0051, 0.5194], ["O", 0.9973, 0.7844, 0.0543], ["O", 0.8323, 0.5767, 0.5836], ["Ho", 0.728, 0.4349, 0.1743], ["O", 0.0656, 0.8294, 0.3601], ["O", 0.4074, 0.7952, 0.5971], ["O", 0.4065, 0.1518, 0.2719], ["Ho", 0.524, 0.6077, 0.9879], ["O", 0.6605, 0.6369, 0.1597], ["O", 0.9177, 0.0705, 0.0341], ["Ho", 0.2574, 0.5878, 0.1993], ["O", 0.1796, 0.0795, 0.1733]]}, "run_times": ["r²SCAN and HSE06 on the channel's crystal in our DFT code (4 atoms): 11 s on 16 vCPUs (Intel Xeon).", "melt, quench and vibrations of the glass with PET-MAD, 6 runs (100 atoms): 816 to 1,020 s each on 4 vCPUs (Intel Xeon).", "r²SCAN relaxation of the glass in our DFT code, 6 runs (100 atoms): 86 to 405 s each on 16 vCPUs (AMD EPYC).", "levels of the glass in our DFT code, once with HSE06 and twice with dielectric-dependent PBE0, 6 runs (100 atoms): 172 to 600 s each on 16 vCPUs (AMD EPYC, Intel Xeon).", "melt and quench of the insulator on the channel with PET-MAD, 10 runs (287 atoms): 659 to 1,986 s each on 16 vCPUs (AMD EPYC, Intel Xeon).", "r²SCAN relaxation of the stack in our DFT code, 10 runs (377 atoms): 459 to 1,254 s each on 16 vCPUs (AMD EPYC, Intel Xeon)."]}